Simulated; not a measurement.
{"material": "amorphous Ni₅₆Ir₂₈P₁₆", "nominal_atomic_percent": {"Ir": 28.0, "Ni": 56.0, "P": 16.0}, "how_its_cells_were_made": "The learned potential PET-MAD-S 1.6 cooled 6 melts of about 100 atoms (starting temperature 1800 to 2000 K) at 20 to 22 K/ps, with its pressure corrected to DFT's, to 45% of their starting temperature, and then to 300 K in a few ps. VASP, in r²SCAN at one k-point, without spin, then relaxed each glass's atoms and volume at 0 K. So fast a quench leaves more disorder than a real glass has, and the composition may really crystallise or unmix.", "cell": "Number 2 of 6. One cell's values scatter about the glass's.", "atoms_in_the_cell": {"Ir": 28, "Ni": 56, "P": 16}, "structure": {"method": "A learned potential's quench, relaxed in r²SCAN by VASP.", "cubic_cell_side_angstrom": 10.619, "positions_angstrom": {"Ir": [[5.25, 7.83, 6.82], [8.64, 4.46, 3.67], [7.86, 1.96, 4.41], [6.45, 3.79, 8.69], [4.11, 6.94, 3.0], [10.23, 0.06, 4.56], [2.01, 5.81, 4.21], [0.64, 9.87, 1.06], [2.3, 1.09, 2.06], [5.5, 3.32, 5.45], [4.06, 4.36, 7.67], [3.97, 3.06, 1.57], [3.05, 9.02, 7.79], [7.96, 4.17, 6.24], [3.11, 8.01, 5.22], [1.18, 7.5, 6.89], [1.84, 1.15, 10.05], [2.71, 5.25, 1.6], [10.57, 1.28, 8.12], [5.74, 10.42, 7.43], [3.83, 1.77, 4.15], [7.27, 0.57, 0.37], [10.31, 2.36, 3.25], [2.32, 4.86, 9.57], [5.49, 8.94, 4.18], [2.67, 9.12, 2.73], [5.06, 8.64, 9.47], [9.61, 6.96, 2.26]], "Ni": [[8.72, 4.87, 1.08], [2.04, 2.86, 7.98], [5.87, 0.69, 5.13], [6.42, 4.89, 2.08], [2.91, 9.44, 0.05], [0.42, 4.01, 5.01], [1.51, 1.67, 5.74], [8.14, 10.59, 6.34], [10.5, 3.86, 7.32], [7.98, 9.74, 4.12], [0.63, 8.08, 4.26], [1.85, 5.18, 6.8], [8.34, 7.11, 10.5], [7.69, 6.74, 6.82], [7.61, 8.64, 2.02], [6.9, 1.96, 6.97], [3.99, 2.73, 9.67], [4.27, 4.48, 3.52], [6.04, 6.97, 0.78], [9.87, 5.98, 6.31], [8.83, 5.16, 8.79], [1.57, 3.17, 0.82], [4.02, 0.38, 9.09], [0.83, 9.6, 9.08], [6.13, 2.9, 0.53], [9.7, 2.14, 5.91], [0.33, 4.76, 2.32], [6.44, 5.44, 4.51], [3.63, 7.17, 0.42], [4.73, 4.98, 10.54], [9.91, 1.14, 0.02], [9.8, 7.55, 8.54], [9.11, 9.52, 10.09], [2.94, 3.66, 5.54], [9.54, 8.5, 6.11], [5.14, 9.09, 1.43], [6.33, 6.46, 8.91], [8.04, 2.58, 1.98], [3.45, 10.45, 5.72], [0.93, 9.97, 6.56], [0.08, 5.73, 10.61], [5.91, 2.75, 3.04], [7.58, 8.75, 8.27], [2.04, 3.33, 3.32], [1.42, 7.34, 1.48], [9.03, 0.4, 2.2], [4.2, 5.84, 5.58], [8.18, 7.13, 4.4], [6.54, 0.46, 2.72], [0.14, 3.39, 9.62], [4.65, 0.8, 0.77], [1.66, 7.38, 9.48], [8.36, 2.92, 10.16], [8.14, 0.77, 8.64], [3.83, 6.64, 8.6], [4.11, 1.81, 6.97]], "P": [[7.2, 8.67, 5.86], [2.33, 0.68, 7.67], [9.59, 9.76, 7.88], [9.86, 9.17, 2.81], [0.42, 5.69, 8.41], [10.32, 6.0, 4.23], [1.85, 0.1, 4.18], [5.98, 5.42, 6.87], [10.02, 3.09, 1.08], [10.45, 7.91, 0.08], [4.45, 0.01, 2.82], [6.42, 7.01, 2.97], [5.94, 1.45, 9.22], [6.98, 5.11, 10.53], [7.01, 8.94, 10.53], [8.74, 2.86, 8.02]]}}, "density": {"method": "The volume that VASP's r²SCAN gave after the learned potential's quench.", "known_error": "Against 31 measured amorphous metals it was 3% high on average, and its root-mean-square error in a change was 9%.", "g_per_cm3": 12.7}, "resistivity": {"method": "Calculated by the Kubo–Greenwood formula, in r²SCAN without spin, by our plane-wave PAW DFT code, at 500 eV on a shifted 3×3×3 mesh. The formula's delta function is broadened to a half-width of 0.1 eV at 1/e of its height. The conductivity is averaged over the axes. The structure is VASP's relaxed one, with no thermal motion, so the temperature enters only by the Fermi function. Spin–orbit coupling, localisation beyond the cell, and a real sample's impurities, voids and surfaces are left out.", "known_error": "It narrowly missed our bar on 93 measured amorphous metals with under 40% of Mn, Fe and Co. It was about 10% low on average, and the root-mean-square error of the logarithm was 26% (32% among films), against 53% for one constant. By a split made afterwards, the 71 that are based on transition metals give 21% against 28%, with 83% of clearly different pairs in the right order, where our bar is 85%. All ten that measure over 300 µΩ cm came out at 0.4 to 0.7 of that. Only one of the 93 held nitrogen, and none was a boride or phosphide of an early transition metal.", "at_300_k_microohm_cm": 110.0, "at_other_broadenings_microohm_cm": {"0.05 eV": 113.0, "0.2 eV": 114.0, "0.4 eV": 115.0}, "notes_on_the_results": {"cautions": ["Among the checked alloys that were calculated at 100 to 200 µΩ cm, one constant did as well as this method (22%), so a small difference from another such alloy may not be real."]}}, "density_of_states": {"method": "Our sums over the same levels, in r²SCAN without spin, by our plane-wave PAW DFT code, each broadened by exp(−x²/s²) with s = 0.15 eV, and counting both spins.", "known_error": "It wasn't checked against measurements. A measured Sommerfeld coefficient is larger than the bare one, by the electrons' coupling to vibrations and spins.", "at_the_fermi_level_per_ev_and_atom": 0.99}, "run_times": ["r²SCAN ground state and Kubo–Greenwood sums in our DFT code (100 atoms): 202 s on 16 vCPUs (AMD EPYC)."]}